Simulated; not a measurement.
{"fragment": "SiCl2I", "formula": "SiCl2I", "face": "Mo₅Si₃(110)", "about": "Part of a network of reactions for the thermal atomic layer deposition of Mo5Si3 on itself. The slab was cut from the crystal at rev-vdW-DF2's lattice (a = 9.661, c = 4.905 Å), and is 6.8 Å thick, with its lowest 39% of atoms held and Si outermost. In rev-vdW-DF2 it had the lowest surface energy of 18 endings of 3 low-index faces that aren't polar, each in its smallest cell, at chemical potentials midway between those of the film's equilibria with its two neighbouring solids. In rev-vdW-DF2's tests of this slab with Cl, CO and an adatom, a finer k-mesh than the energies' moved an energy of adsorption by up to 0.01 eV (0.7%), a wider cell (where the site was the same) by 0.010 eV (0.5%), and more held layers by 0.11 eV (5.8%), where the percentages are of those energies' mean size.", "method": "Plane-wave PAW DFT. rev-vdW-DF2 made the structures and vibrations, from starts that learned potentials proposed, and r²SCAN+rVV10, optB88-vdW and RPBE are single points on those structures. optB88-vdW is close kin to rev-vdW-DF2, so their agreement shows little, and RPBE has no dispersion, so it binds large fragments too weakly. A star marks what is adsorbed. Each fragment is alone in its cell on a clean face, where a film that grows is crowded and rough. Energies are electronic, with no zero-point energy unless they say so. The slab is Mo30Si24, with its lowest 21 atoms held, in a cell of 1.01 nm² by 22.5 Å, with a dipole correction. Its k-mesh is 2×2 shifted for structures and 3×3 for energies, which are extrapolated from a Gaussian smearing of 0.2 eV. Each energy had a search for lower electronic states. rev-vdW-DF2's also tested for a magnet, and the other methods have spin only where it found one. Free molecules and solids were relaxed in rev-vdW-DF2 too, in cells and meshes of their own, and each method has one cutoff for them and the slab. Atoms count as bonded within 1.22 times the sum of their covalent radii plus 0.1 Å, and hollows of different stacking aren't told apart. Wavenumbers are with the slab held still, so by the reduced mass the stretch of a bond to one of its atoms is too low, by up to about half where that atom is much the lighter.", "search": "The learned potential PET-MAD relaxed 112 starts, which were made by docking it at random sites. It then tried 64 changes to the lowest. Another learned potential relaxed 144 more starts. DFT relaxed 5 of the proposed structures.", "known_errors": ["Against 9 binding energies of H, O and small molecules on Ru, Rh and Ir, derived from measurements, the mean absolute error was 0.33 eV (29% of the mean size) in rev-vdW-DF2, 0.49 (43%) in r²SCAN+rVV10, 0.33 (29%) in optB88-vdW and 0.29 (25%) in RPBE. In rev-vdW-DF2, all of them were too strong. RPBE's error is mostly that of NH₃ and two alkanes, which it binds too weakly or not at all. In rev-vdW-DF2, 7 differences between them of over 0.2 eV (0.61 on average) were 25% off, and 100% had the right sign. So rev-vdW-DF2 missed our pass mark (0.2 eV and 25%, with differences under 50% off and 85% right in sign). Trends between faces are barely tested. No measured case had a halogen, a precursor or a large ligand, or was on Mo or a compound.", "A random 75 early fragments were searched again, about three times as hard and from another seed. In rev-vdW-DF2 that found a state over 0.1 eV lower (3% of a mean formation energy) in 6 of them, by at most 0.8 eV. The larger ones among them had had about 50 to 65 starts on PET-MAD, where later ones have 112."], "first_starts_that_became_something_else_on_PET-MAD": {"SiCl2* + I*": 14, "SiClI* + Cl*": 6, "SiCl* + Cl* + I*": 4}, "formation_energy_eV": {"reaction": "2 HCl(g) + SiH4(g) + HI(g) → SiCl2I* + 3.5 H2(g)", "rev-vdW-DF2": -3.59, "r²SCAN+rVV10": -3.46, "optB88-vdW": -3.62, "RPBE": -1.76, "range": "1.86 eV, 60% of their mean size (0.16 eV without RPBE)", "signs": "agree"}, "in_rev-vdW-DF2": {"bonded": "Cl to 2 Mo; Si to 1 Si; I to 2 Mo", "bonds_to_the_slab_Å": {"Cl1–Mo(s)": [2.5, 2.51], "Si2–Si(s)": [2.52], "I4–Mo(s)": [2.81, 2.82]}, "own_bonds_Å": {"Cl1–Si2": 2.55, "Si2–Cl3": 2.16, "Si2–I4": 2.94}, "bader_charge_e": -0.69, "bader_charges_e": {"Cl1": -0.57, "Si2": 0.9, "Cl3": -0.72, "I4": -0.29}, "work_function_eV": {"clean": 4.92, "with_it": 4.84}, "d_band_centre_of_the_bonded_atoms_when_clean_eV": -0.32, "largest_move_of_a_slab_atom_Å": 0.16, "wavenumbers_cm-1": "58 64 83 102 106 122 145 165 186 223 250 388", "poses_and_their_eV_above_it_on_the_structures_mesh": [["Cl to 2 Mo; Si to 1 Si; I to 2 Mo", 0.0], ["Si to 1 Mo and 1 Si; I to 1 Mo", 0.1], ["Si to 1 Mo; Cl to 1 Mo", 0.1]], "structure_Å": "Cl1 0.00 0.00 1.18; Si2 -1.66 1.89 1.61; Cl3 -2.93 0.44 2.58; I4 -3.98 3.70 1.53; Mo(s) 0.79 1.06 -0.94; Mo(s) -1.04 -0.89 -0.92; Si(s) -1.99 1.79 -0.89; Mo(s) -2.86 4.48 -0.93; Mo(s) -4.71 2.48 -0.90"}, "run_times": ["a search for a fragment's poses with the learned potential PET-MAD (58 atoms): 438 s on 16 vCPUs (Intel Xeon).", "relaxations with a learned potential, and not DFT (58 atoms): 20 s on one shared H100.", "rev-vdW-DF2 relaxation of a slab, 6 runs (54 to 58 atoms): 20 to 123 s each on 16 vCPUs (AMD EPYC, Intel Xeon).", "rev-vdW-DF2 single point on a slab, with a search for lower electronic states, 3 runs (54 to 58 atoms): 14 to 265 s each on 16 vCPUs (AMD EPYC, Intel Xeon).", "r²SCAN+rVV10 single point on a slab, with a search for lower electronic states, 2 runs (54 to 58 atoms): 105 to 220 s each on 16 vCPUs (Intel Xeon).", "optB88-vdW single point on a slab, with a search for lower electronic states, 2 runs (54 to 58 atoms): 19 to 30 s each on 16 vCPUs (AMD EPYC).", "RPBE single point on a slab, with a search for lower electronic states, 2 runs (54 to 58 atoms): 16 to 23 s each on 16 vCPUs (AMD EPYC).", "rev-vdW-DF2 force constants of an adsorbate by finite differences in the DFT code (58 atoms): 256 s on 16 vCPUs (AMD EPYC)."]}